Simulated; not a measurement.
{"formula": "ScZr3Co2", "space_group": "Pmc2_1", "property": "electric field gradients and quadrupole couplings", "method": {"name": "r²SCAN", "program": "dft", "known_error": "In our tests on 74 crystals, none a known magnet or with a U, 83 quadrupole couplings lay typically 10% from the measured ones, but small ones can be far off, and in four salts with nearly degenerate d orbitals Fe's Mössbauer splittings were mostly 1.6 to 3 times too large."}, "notes": ["The gradients are for atoms at rest. Vzz is the tensor's principal value of largest size. A coupling is the size of eQVzz/h, for the isotope's tabulated quadrupole moment Q (Stone, IAEA, INDC(NDS)-0833, 2021). A site's number counts its element's sites in the structure's order.", "The gradients are those of the magnetic state, whose order, uneven filling of the orbitals or slight distortion can give a site a gradient or an asymmetry that the structure's symmetry forbids. Where it makes a site's atoms differ, the largest is given. An NQR line leaves out the hyperfine field of that order, which would split it.", "The remaining notes are on the crystal's structure and ground state.", "r²SCAN puts the magnetic metals Cr, Fe and Co too low in energy beside many of their compounds, so one that has been made can seem unstable, most of all where that element is among its competing phases.", "r²SCAN can give a metal moments that are too large, or that the real one lacks, and can choose the wrong order."], "caution": "Some of these results are doubtful; see the notes after them.", "structure": {"cell": {"a": 3.243, "b": 8.767, "c": 8.045}, "sites": [["Sc", "2a", 0, 0.075, 0], ["Zr", "2a", 0, 0.2811, 0.3509], ["Zr", "2b", 0.5, 0.2061, 0.6677], ["Zr", "2b", 0.5, 0.4427, 0.0217], ["Co", "2a", 0, 0.4275, 0.748], ["Co", "2b", 0.5, 0.065, 0.2754]], "relaxed_in": "r²SCAN", "starting_structure": "a calculated one from the Alexandria database"}, "values": {"sites": {"Sc": {"Vzz_1e21_V_per_m2": -2.14, "asymmetry": 0.96, "Vzz_axis": "at 43° to its shortest bond (to Co)", "isotope": "45Sc", "quadrupole_coupling_size_MHz": 11.4, "highest_NQR_line_MHz": 2.2}, "Zr1": {"Vzz_1e21_V_per_m2": -4.8, "asymmetry": 0.04, "isotope": "91Zr", "quadrupole_coupling_size_MHz": 20.4, "highest_NQR_line_MHz": 6.13}, "Zr2": {"Vzz_1e21_V_per_m2": -3.56, "asymmetry": 0.38, "isotope": "91Zr", "quadrupole_coupling_size_MHz": 15.1, "highest_NQR_line_MHz": 4.42}, "Zr3": {"Vzz_1e21_V_per_m2": 5.04, "asymmetry": 0.85, "isotope": "91Zr", "quadrupole_coupling_size_MHz": 21.4, "highest_NQR_line_MHz": 5.81}, "Co1": {"Vzz_1e21_V_per_m2": 3.41, "asymmetry": 0.99, "isotope": "59Co", "quadrupole_coupling_size_MHz": 34.6, "highest_NQR_line_MHz": 6.64}, "Co2": {"Vzz_1e21_V_per_m2": -4.18, "asymmetry": 0.44, "isotope": "59Co", "quadrupole_coupling_size_MHz": 42.5, "highest_NQR_line_MHz": 8.92}}}, "ground_state": {"method": "r²SCAN", "program": "dft", "energy_above_hull_meV_per_atom": 106, "magnetic_order": "antiferromagnetic"}, "notes_on_the_results": {"notes": ["At Zr1, Zr2, Zr3, Co1 and Co2, a coarser mesh of k-points may change the gradient by up to a quarter, or by 0.04 × 10²¹ V/m² where it is small.", "Where the asymmetry is near 1, Vzz's sign and axis say little."]}, "run_times": {"this_property": ["r²SCAN single point with electric field gradients, 2 runs (12 atoms, spin-polarised): 3.0 min (390 k-points) and 5.9 min (840 k-points) on 16 vCPUs (AMD EPYC)."]}}